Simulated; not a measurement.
{"material": "amorphous TiO₂", "defect": "Os in place of Ti", "method": "These results are calculated by density functional theory, in the hybrid HSE06 unless a key names another functional. The film is modelled by 6 periodic cells, with no surface, which were chosen from 8 for a low energy and a wide gap. First the learned potential PET-MAD-S 1.6 quenched them from the melt at about 50 K/ps, with springs to keep hot anions from pairing. r²SCAN then aged each by keeping whichever of over 100 local disturbances lowered it, and r²SCAN+rVV10 relaxed it to zero stress. Plain r²SCAN then relaxed its atoms once more. Each site is a random Ti atom of a cell. The film only relaxes about the defect, and isn't melted or annealed with it, so an impurity that was there during growth may be bonded otherwise. Our plane-wave PAW DFT code relaxed each charge at fixed volume and spin, first in r²SCAN (500 eV) from distorted starts and from the neighbouring charges' structures, and then in HSE06 (450 eV) from the best of those, at Γ. Spin–orbit coupling and zero-point motion are left out. Charged cells have Kumagai and Oba's correction, and vertical levels that of Gake et al., both in our own code, with the film's dielectric constants from perturbation theory in r²SCAN, at Γ in one to three of its cells.", "known_error": "In our tests, mostly on vacancies, H and main-group guests in oxides and nitrides, a site's thermodynamic level in HSE06 moved by 0.05 eV in VASP at the same structures (root mean square), by 0.2 in a cell four times as large, and by 0.2 with 60% more starts, which moved a mean of six sites by 0.1. Most hardly moved, and a few by 1 eV or more. Those starts moved HSE06's vertical levels by 0.4 eV, and formation energies in both HSE06 and r²SCAN by 0.2, apart from two sites in Si₃N₄. Where we compared them, HSE06's gaps of such cells lay from about 1.5 eV under measured ones (SiO₂ and AlN) to about 1 over (Nb₂O₅), so whether a level near an edge is in a real film's gap isn't settled.", "check_against_measurements": "In HSE06, eleven vertical levels in amorphous oxides were 0.9 eV from measured absorption, photoemission and detrapping energies (root mean square), which misses our bar of 0.6, though an absorption also has the attraction that these leave out. The error in a change was 1.2 eV, against 2.1 for predicting none. HSE06's thermodynamic levels in two silicate glasses failed against redox potentials in melts: under 80% of pairs were in order, and changes were worse than predicting none. A melt compensates each charge and these cells don't, and the errors follow the defect's charge, by about 1 eV for each unit.", "definitions": "A level is the Fermi level at which two relaxed charges are equal in energy, whatever barrier lies between them. A vertical level keeps the atoms of its first charge, and has no attraction between electron and hole. Each method's edges are its own highest filled and lowest empty levels of the same cell with nothing added. They can be tail states, and they and the film's own traps can lie on the miscoordinated atoms that a fast quench leaves. U is the level at which a charge gains an electron less that at which it loses one. It is given only at sites where every carrier is on or beside the defect, and the spin on the Os changes in both steps with no bond between anions made or broken, so its mean needn't be the difference of the mean levels. A carrier counts as spread if under about half of it lies in a sphere of 15 atoms' volume. So small a cell can't hold a shallow, hydrogen-like state. A state with no unpaired electron is spin-restricted. Each method has its own state of each charge, which is the lowest that it found, except that one with a spread carrier has to be 0.7 eV lower to count, and one with a carrier trapped elsewhere 0.5 eV. Charges that weren't tried can be lower, as the film itself can trap further carriers. A bond is any contact within 0.45 Å of the covalent radii's sum that no third atom bridges at over 80°. Formation energies have the Fermi level at the method's own valence edge, and exchange atoms with hcp Os and ω-Ti. They leave out what the glass itself gained, where undoing the defect shows a gain. If the Os held all the change, its formal valence would be the charge plus 4. An atom's spin or share is that in its Voronoi cell.", "charges_tried": ["+2", "+1", "0", "−1", "−2"], "site": "1 of 6", "place_angstrom": [0.62, 2.85, 3.87], "bonds_of_the_Ti_that_was_there_in_r2scan": "O at 1.82, O at 1.90, O at 1.95, O at 1.97, O at 1.98, O at 2.26 Å", "the_host_cells_atoms_by_number_of_bonds_in_r2scan": {"O": {"2": 14, "3": 55, "4": 3}, "Ti": {"4": 1, "5": 11, "6": 22, "7": 2}}, "structure_before_relaxing_made_from_the_r2scan_host": {"lattice_angstrom": [[10.664, 0.099, 0.021], [0.099, 10.546, 0.112], [0.021, 0.118, 11.075]], "positions_angstrom": {"O1": [8.8, 3.4, 10.56], "O2": [9.72, 7.33, 10.16], "O3": [4.75, 6.49, 8.78], "O4": [3.1, 1.81, 10.62], "O5": [5.94, 9.86, 2.09], "O6": [5.13, 2.06, 8.07], "O7": [6.82, 10.5, 8.27], "O8": [3.29, 4.92, 2.75], "O9": [7.16, 10.32, 5.16], "O10": [10.29, 5.09, 1.02], "O11": [1.79, 2.48, 8.04], "O12": [2.86, 7.14, 7.31], "O13": [4.77, 0.85, 5.67], "O14": [10.26, 10.37, 5.11], "O15": [7.7, 7.9, 4.35], "O16": [4.46, 7.49, 2.28], "O17": [3.17, 9.18, 0.49], "O18": [6.52, 1.99, 11.0], "O19": [8.03, 10.03, 11.21], "O20": [10.56, 7.24, 7.83], "O21": [1.97, 7.42, 9.89], "O22": [2.68, 9.36, 2.98], "O23": [3.44, 0.05, 8.22], "O24": [3.84, 6.53, 4.94], "O25": [1.55, 10.35, 9.68], "O26": [4.18, 1.03, 3.21], "O27": [5.15, 9.0, 4.48], "O28": [8.65, 10.0, 3.05], "O29": [1.54, 6.83, 1.8], "O30": [9.84, 3.79, 7.91], "O31": [1.67, 1.27, 3.7], "O32": [7.6, 3.96, 4.65], "O33": [9.68, 2.14, 3.57], "O34": [9.09, 7.87, 1.73], "O35": [2.23, 4.7, 11.14], "O36": [9.08, 6.11, 3.54], "O37": [8.79, 5.57, 6.03], "O38": [9.51, 9.46, 8.94], "O39": [1.17, 9.17, 7.6], "O40": [0.3, 9.16, 2.86], "O41": [4.83, 3.27, 4.34], "O42": [8.1, 3.45, 1.87], "O43": [4.47, 4.78, 6.66], "O44": [0.3, 9.07, 0.34], "O45": [8.47, 1.62, 6.17], "O46": [6.2, 7.94, 11.08], "O47": [2.41, 3.32, 5.16], "O48": [3.74, 4.14, 9.2], "O49": [6.92, 1.63, 3.42], "O50": [5.19, 10.28, 10.47], "O51": [0.47, 2.68, 10.43], "O52": [5.61, 3.86, 1.54], "O53": [7.49, 5.64, 0.33], "O54": [6.21, 4.44, 9.73], "O55": [10.56, 7.53, 4.98], "O56": [2.18, 8.62, 5.2], "O57": [6.32, 6.72, 5.97], "O58": [9.71, 1.13, 1.04], "O59": [5.24, 8.75, 7.02], "O60": [1.5, 4.92, 8.7], "O61": [6.12, 5.5, 3.34], "O62": [4.41, 6.05, 11.19], "O63": [0.78, 4.79, 3.56], "O64": [0.85, 3.05, 1.94], "O65": [8.29, 8.88, 6.92], "O66": [8.31, 1.38, 9.09], "O67": [10.45, 3.67, 5.52], "O68": [1.2, 5.61, 6.14], "O69": [10.38, 1.09, 7.86], "O70": [7.39, 6.85, 8.74], "O71": [2.15, 0.57, 5.9], "O72": [7.06, 3.81, 7.34], "Ti73": [9.82, 2.92, 1.1], "Ti74": [3.1, 5.91, 9.79], "Ti75": [6.64, 3.42, 3.13], "Ti76": [5.33, 3.8, 8.12], "Ti77": [3.32, 10.65, 10.24], "Ti78": [4.73, 5.55, 1.94], "Ti79": [8.93, 7.76, 8.34], "Ti80": [7.44, 5.97, 4.61], "Ti81": [0.98, 4.05, 7.27], "Ti82": [3.41, 1.68, 4.71], "Ti83": [3.72, 8.1, 3.95], "Ti84": [9.38, 8.11, 3.58], "Ti85": [5.81, 10.7, 3.7], "Ti86": [1.64, 8.59, 1.57], "Ti87": [0.65, 8.61, 9.5], "Ti88": [4.6, 6.89, 6.95], "Ti89": [1.29, 10.05, 4.34], "Ti90": [9.83, 2.5, 9.2], "Ti91": [6.24, 6.41, 10.04], "Ti92": [1.54, 0.41, 7.6], "Ti93": [1.39, 4.95, 1.73], "Ti94": [1.28, 7.54, 6.52], "Ti95": [9.12, 6.42, 0.58], "Ti96": [3.77, 4.58, 4.9], "Ti97": [5.05, 0.29, 7.38], "Ti98": [10.35, 5.62, 4.93], "Ti99": [9.4, 9.91, 1.3], "Ti100": [5.06, 8.83, 0.93], "Ti101": [8.68, 0.77, 4.37], "Ti102": [2.23, 3.2, 9.84], "Ti103": [8.46, 3.6, 6.33], "Ti104": [6.75, 8.65, 5.86], "Ti105": [7.0, 3.58, 0.18], "Ti106": [6.84, 0.49, 10.09], "Ti107": [8.76, 10.77, 7.73], "Os108": [0.62, 2.85, 3.87]}}, "gap_in_hse06_ev": 4.27, "gap_in_r2scan_ev": 3.01, "levels": [{"charges": "+2/+1", "above_valence_edge_in_hse06_ev": 2.0, "below_conduction_edge_in_hse06_ev": 2.27, "above_valence_edge_in_r2scan_ev": 1.44}, {"charges": "+1/0", "above_valence_edge_in_hse06_ev": 2.69, "below_conduction_edge_in_hse06_ev": 1.58, "above_valence_edge_in_r2scan_ev": 2.05}, {"charges": "0/−1", "above_valence_edge_in_hse06_ev": 3.09, "below_conduction_edge_in_hse06_ev": 1.18, "above_valence_edge_in_r2scan_ev": 2.33}, {"charges": "−1/−2", "above_valence_edge_in_hse06_ev": 3.47, "below_conduction_edge_in_hse06_ev": 0.8, "above_valence_edge_in_r2scan_ev": 2.65}], "vertical_levels": [{"from_charge": "+2", "to_charge": "+1", "above_valence_edge_in_hse06_ev": 2.93, "below_conduction_edge_in_hse06_ev": 1.34}, {"from_charge": "+1", "to_charge": "+2", "above_valence_edge_in_hse06_ev": 1.04, "below_conduction_edge_in_hse06_ev": 3.23}, {"from_charge": "+1", "to_charge": "0", "above_valence_edge_in_hse06_ev": 3.53, "below_conduction_edge_in_hse06_ev": 0.74}, {"from_charge": "0", "to_charge": "+1", "above_valence_edge_in_hse06_ev": 1.4, "below_conduction_edge_in_hse06_ev": 2.87}, {"from_charge": "0", "to_charge": "−1", "above_valence_edge_in_hse06_ev": 3.93, "below_conduction_edge_in_hse06_ev": 0.34}, {"from_charge": "−1", "to_charge": "0", "above_valence_edge_in_hse06_ev": 2.23, "below_conduction_edge_in_hse06_ev": 2.04}, {"from_charge": "−1", "to_charge": "−2", "above_valence_edge_in_hse06_ev": 4.15, "below_conduction_edge_in_hse06_ev": 0.12}, {"from_charge": "−2", "to_charge": "−1", "above_valence_edge_in_hse06_ev": 2.81, "below_conduction_edge_in_hse06_ev": 1.46}], "u_by_charge_in_hse06_ev": {"+1": 0.69, "0": 0.4, "−1": 0.38}, "states_in_hse06": [{"charge": "+2", "unpaired_electrons": 2, "carriers": "on or beside the defect", "lowest_of_the_charges_tried_at_fermi_levels": "below 2.00 eV", "formation_energy_in_r2scan_ev": 4.57, "correction_included_in_hse06_ev": 0.34, "bonds_of_the_added_Os": "O at 1.83, O at 1.83, O at 1.86, O at 1.93, O at 1.95, O at 2.07 Å", "atoms_with_most_spin": [{"atom": "Os108", "spin": 1.23}, {"atom": "O33", "spin": 0.25, "from_the_added_atom_angstrom": 1.9, "bonds": "Os at 1.86, Ti at 1.97, Ti at 2.55 Å"}], "other_minima": [{"uncorrected_energy_over_this_in_hse06_ev": 0.22, "unpaired_electrons": 0}], "unpaired_electrons_tried_in_either_method": [0, 2], "starts": {"HSE06": 2, "r²SCAN": 9}, "largest_force_ev_per_angstrom": 0.039, "relaxed_positions_of_atoms_that_moved_over_0.15_angstrom": {"O12": [2.85, 6.94, 7.52], "O20": [10.5, 7.21, 7.69], "O31": [1.53, 1.22, 3.76], "O47": [2.46, 3.31, 4.85], "O60": [1.39, 5.01, 8.84], "O67": [10.56, 3.48, 5.49], "Ti74": [3.12, 6.01, 9.63], "Ti81": [0.89, 4.16, 7.42], "Ti89": [1.22, 9.88, 4.4], "Ti94": [1.36, 7.45, 6.64], "Ti96": [3.87, 4.59, 4.79]}}, {"charge": "+1", "unpaired_electrons": 3, "carriers": "on or beside the defect", "lowest_of_the_charges_tried_at_fermi_levels": "above 2.00 eV and below 2.69 eV", "formation_energy_in_r2scan_ev": 6.01, "correction_included_in_hse06_ev": 0.13, "bonds_of_the_added_Os": "O at 1.88, O at 1.94, O at 1.94, O at 1.96, O at 1.96, O at 2.06 Å", "atoms_with_most_spin": [{"atom": "Os108", "spin": 1.94}, {"atom": "O33", "spin": 0.23, "from_the_added_atom_angstrom": 1.9, "bonds": "Os at 1.88, Ti at 1.94, Ti at 2.50 Å"}, {"atom": "O67", "spin": 0.15, "from_the_added_atom_angstrom": 2.0, "bonds": "Os at 1.96, Ti at 2.12, Ti at 2.23, Ti at 2.27 Å"}, {"atom": "O64", "spin": 0.14, "from_the_added_atom_angstrom": 2.0, "bonds": "Os at 1.96, Ti at 2.02, Ti at 2.02 Å"}], "other_minima": [{"uncorrected_energy_over_this_in_hse06_ev": 0.21, "unpaired_electrons": 1}], "unpaired_electrons_tried_in_either_method": [1, 3], "starts": {"HSE06": 2, "r²SCAN": 12}, "largest_force_ev_per_angstrom": 0.032, "relaxed_positions_of_atoms_that_moved_over_0.15_angstrom": {"O12": [2.84, 6.94, 7.53], "O41": [4.92, 3.13, 4.25], "O43": [4.54, 4.7, 6.52], "O47": [2.51, 3.37, 4.78], "O61": [5.88, 5.4, 3.57], "O63": [0.62, 4.81, 3.52], "O67": [10.57, 3.58, 5.59], "Ti74": [3.07, 6.01, 9.52], "Ti78": [4.68, 5.58, 1.8], "Ti96": [4.02, 4.61, 4.73]}}, {"charge": "0", "unpaired_electrons": 2, "carriers": "on or beside the defect", "lowest_of_the_charges_tried_at_fermi_levels": "above 2.69 eV and below 3.09 eV", "formation_energy_in_r2scan_ev": 8.06, "bonds_of_the_added_Os": "O at 1.86, O at 1.87, O at 1.92, O at 1.96, O at 2.02 Å", "atoms_with_most_spin": [{"atom": "Os108", "spin": 1.36}, {"atom": "O31", "spin": 0.14, "from_the_added_atom_angstrom": 1.9, "bonds": "Os at 1.92, Ti at 1.94, Ti at 2.20 Å"}, {"atom": "O33", "spin": 0.12, "from_the_added_atom_angstrom": 1.9, "bonds": "Ti at 1.76, Os at 1.87 Å"}], "other_minima": [{"uncorrected_energy_over_this_in_hse06_ev": 0.08, "unpaired_electrons": 2}, {"uncorrected_energy_over_this_in_hse06_ev": 0.26, "unpaired_electrons": 0}, {"uncorrected_energy_over_this_in_hse06_ev": 0.8, "unpaired_electrons": 4, "carriers": "some trapped elsewhere in the film"}], "unpaired_electrons_tried_in_either_method": [0, 2, 4], "starts": {"HSE06": 4, "r²SCAN": 17}, "largest_force_ev_per_angstrom": 0.035, "relaxed_positions_of_atoms_that_moved_over_0.15_angstrom": {"O8": [3.21, 4.93, 2.5], "O12": [2.81, 6.91, 7.43], "O20": [10.42, 7.17, 7.57], "O26": [4.01, 1.04, 3.3], "O30": [9.91, 3.68, 7.73], "O31": [1.45, 1.31, 3.71], "O33": [9.56, 1.95, 3.71], "O35": [2.16, 4.86, 10.87], "O41": [4.59, 3.32, 4.36], "O43": [4.64, 4.81, 6.73], "O47": [2.47, 3.33, 5.65], "O60": [1.54, 4.87, 8.43], "O62": [4.64, 6.0, 11.25], "O63": [0.7, 4.76, 3.39], "O64": [1.1, 3.04, 1.69], "O67": [10.48, 3.62, 5.38], "O68": [1.21, 5.57, 5.98], "Ti73": [10.0, 3.0, 0.91], "Ti74": [2.88, 6.01, 9.19], "Ti75": [6.8, 3.4, 3.01], "Ti81": [1.06, 3.86, 6.98], "Ti93": [1.58, 5.01, 1.49], "Ti96": [3.74, 4.6, 5.15], "Ti102": [2.29, 3.26, 9.71], "Os108": [0.42, 2.92, 3.53]}}, {"charge": "−1", "unpaired_electrons": 1, "carriers": "on or beside the defect", "lowest_of_the_charges_tried_at_fermi_levels": "above 3.09 eV and below 3.47 eV", "formation_energy_in_r2scan_ev": 10.4, "correction_included_in_hse06_ev": -0.05, "bonds_of_the_added_Os": "O at 1.88, O at 1.92, O at 1.97, O at 2.02, O at 2.03 Å", "atoms_with_most_spin": [{"atom": "Os108", "spin": 0.74}], "other_minima": [{"uncorrected_energy_over_this_in_hse06_ev": 0.12, "unpaired_electrons": 1}, {"uncorrected_energy_over_this_in_hse06_ev": 0.36, "unpaired_electrons": 3}], "unpaired_electrons_tried_in_either_method": [1, 3, 5], "starts": {"HSE06": 3, "r²SCAN": 18}, "largest_force_ev_per_angstrom": 0.021, "relaxed_positions_of_atoms_that_moved_over_0.15_angstrom": {"O5": [5.71, 9.99, 2.22], "O8": [3.22, 4.94, 2.49], "O9": [6.92, 10.36, 5.27], "O12": [2.83, 6.87, 7.48], "O13": [4.5, 0.88, 5.65], "O14": [10.05, 10.09, 5.13], "O20": [10.42, 7.14, 7.63], "O22": [2.57, 9.26, 3.08], "O26": [3.91, 1.19, 3.31], "O30": [9.94, 3.68, 7.77], "O31": [1.3, 1.09, 3.7], "O33": [9.59, 1.86, 3.75], "O35": [2.16, 4.83, 10.88], "O39": [1.22, 9.04, 7.71], "O41": [4.95, 3.6, 4.24], "O43": [4.69, 4.81, 6.78], "O47": [2.6, 3.29, 5.61], "O49": [6.77, 1.61, 3.48], "O56": [2.13, 8.48, 5.3], "O60": [1.58, 4.83, 8.45], "O61": [6.31, 5.6, 3.22], "O62": [4.58, 6.0, 11.24], "O63": [0.73, 4.76, 3.4], "O64": [1.09, 3.03, 1.7], "O68": [1.22, 5.53, 6.01], "O71": [1.94, 0.42, 5.89], "Ti73": [9.99, 2.97, 0.98], "Ti74": [2.92, 5.98, 9.27], "Ti81": [1.09, 3.83, 6.99], "Ti82": [2.91, 1.6, 4.76], "Ti85": [5.52, 10.84, 3.85], "Ti89": [1.06, 9.88, 4.43], "Ti92": [1.48, 0.28, 7.69], "Ti93": [1.58, 4.97, 1.52], "Ti96": [3.89, 4.58, 5.13], "Ti101": [8.5, 0.7, 4.36], "Os108": [0.45, 2.91, 3.56]}}, {"charge": "−2", "unpaired_electrons": 0, "carriers": "on or beside the defect", "lowest_of_the_charges_tried_at_fermi_levels": "above 3.47 eV", "formation_energy_in_r2scan_ev": 13.05, "correction_included_in_hse06_ev": -0.05, "bonds_of_the_added_Os": "O at 1.90, O at 1.94, O at 2.01, O at 2.08, O at 2.08 Å", "other_minima": [{"uncorrected_energy_over_this_in_hse06_ev": 0.11, "unpaired_electrons": 2, "carriers": "some trapped elsewhere in the film"}, {"uncorrected_energy_over_this_in_hse06_ev": 0.38, "unpaired_electrons": 0}, {"uncorrected_energy_over_this_in_hse06_ev": 0.45, "unpaired_electrons": 4, "carriers": "some trapped elsewhere in the film"}], "unpaired_electrons_tried_in_either_method": [0, 2, 4], "starts": {"HSE06": 4, "r²SCAN": 16}, "largest_force_ev_per_angstrom": 0.034, "relaxed_positions_of_atoms_that_moved_over_0.15_angstrom": {"O5": [5.65, 10.02, 2.24], "O8": [3.24, 4.94, 2.52], "O9": [6.88, 10.39, 5.31], "O12": [2.84, 6.88, 7.47], "O13": [4.44, 0.88, 5.63], "O14": [10.01, 10.03, 5.08], "O20": [10.44, 7.17, 7.66], "O22": [2.56, 9.22, 3.07], "O26": [3.88, 1.25, 3.3], "O30": [9.94, 3.69, 7.8], "O31": [1.26, 0.98, 3.54], "O33": [9.57, 1.89, 3.82], "O35": [2.18, 4.83, 10.88], "O41": [4.99, 3.64, 4.26], "O43": [4.71, 4.82, 6.8], "O47": [2.6, 3.32, 5.63], "O49": [6.75, 1.62, 3.5], "O56": [2.16, 8.5, 5.31], "O60": [1.58, 4.83, 8.47], "O61": [6.35, 5.62, 3.23], "O62": [4.62, 5.99, 11.28], "O63": [0.75, 4.77, 3.41], "O64": [1.15, 3.02, 1.68], "O71": [1.82, 0.48, 5.84], "O72": [7.2, 3.77, 7.39], "Ti73": [10.06, 2.95, 1.01], "Ti74": [2.9, 5.97, 9.26], "Ti76": [5.46, 3.81, 8.22], "Ti81": [1.1, 3.83, 6.96], "Ti82": [2.69, 1.65, 4.62], "Ti85": [5.45, 10.89, 3.9], "Ti89": [1.05, 9.86, 4.4], "Ti91": [6.22, 6.48, 10.2], "Ti93": [1.6, 4.94, 1.54], "Ti96": [3.91, 4.58, 5.15], "Ti97": [5.0, 0.41, 7.26], "Ti100": [5.01, 8.9, 1.06], "Ti101": [8.48, 0.7, 4.36], "Os108": [0.47, 2.9, 3.57]}}]}